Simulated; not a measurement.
{"formula": "InSb", "space_group": "F-43m", "property": "a dopant's or impurity's charge states, levels and formation energy", "of": {"defect": "interstitial Mn"}, "series": ["Guests between the atoms in InSb (F-43m)", "Mn between the atoms in different crystals"], "results": {"r²SCAN+rVV10": {"method": {"name": "r²SCAN+rVV10 supercell at one k-point, searched from several starting structures in PBEsol, corrected for its size, and set against HSE06's band edges, with the energies of the states that are stable or nearly so from a larger supercell of 128 atoms at four k-points", "program": "VASP 6.6.1 for the supercells and the alignment of the band edges, and our DFT code for the host's permittivities, gap in HSE06 and competing phases, with our own scripts for the search, the relaxations and the size correction", "known_error": "As it's run here, against 10 measured levels of interstitials (all in Si or Ge), this method was 0.08 eV off on average, or 7% of the gap (18% at worst), where guessing mid-gap is 27% off. Any that it didn't find in the gap (2) count as at its edge. That passed our mark. For impurities of all sorts it missed our pass mark in Ge, since it lacked over a fifth of the levels and it often mistook the change from one guest to another: 29 levels were 24% of the gap off on average, and mostly too high. The tests of the method as it's run here weren't blind: the calculation, and our rules for which values count, were refined after results on those cases had been seen, though nothing was fitted to them. Formation energies were checked only for 8 interstitial 3d metals in Si, and were 0.43 eV (16%) from measured ones on average, and mostly too low.", "formation_energies": "They are VASP's, all lowered by 0.05 eV, which is our DFT code's difference from it on single points at a charge of +2, each with its own elements. That is because VASP's PAW files here are lighter."}, "values": {"host_band_gap_in_HSE06_eV": 0.36, "stable_charges": [2, 1], "further_charges_may_be_stable": true, "transition_levels": [{"charges": "+2/+1", "above_valence_band_eV": null, "below_conduction_band_eV": null}], "formation_energy_with_fermi_level_at_valence_band_top_eV": {"+2": 0.41, "+1": null}, "formation_energy_with_fermi_level_in_mid_gap_eV": 0.77, "growth_for_these_energies": {"favours_the_defect": "most", "chemical_potentials_from_elements_at_0_K_eV": {"Mn": -0.21}, "in_equilibrium_with": ["solid MnIn₄ (structure by analogy)", "solid MnSb from the Materials Project"]}, "unpaired_electrons": {"+2": 5}}, "bader_charges": {"method": "Bader's partition of r²SCAN+rVV10's density in our DFT code, on VASP's structures and spins, in units of e. They are usually much smaller than formal charges.", "by_the_cell's_charge": {"+2": {"guest": 0.83, "nearest_neighbours": [{"element": "In", "count": 5, "mean_charge": 0.53, "in_the_perfect_crystal": 0.53}, {"element": "Sb", "count": 4, "mean_charge": -0.65, "in_the_perfect_crystal": -0.53}]}}}, "second_code": {"method": "Our DFT code repeated the stable states in r²SCAN+rVV10 as single points on VASP's structures and spins, with its own PAW files and its own energies of the elements. It then searched each for a lower electronic state, with the spin free and the atoms held. The structures, the band edges, any change in a larger supercell and any hydrogen-like estimate are taken from the first calculation, so those aren't checked.", "formation_energy_from_the_elements_in_mid_gap": {"VASP_eV": 0.61, "dft_eV": 0.56, "difference_as_percent": -7.8}, "search_by_charge": {"+2": "It found no state more than 0.05 eV lower."}}}, "HSE06": {"method": {"name": "HSE06 supercell at one k-point, with the atoms relaxed from where r²SCAN+rVV10 left them after a search in PBEsol, and corrected for its size, with r²SCAN+rVV10's changes of energy in a larger supercell of 128 atoms at four k-points", "program": "Our DFT code, after the semilocal runs in VASP 6.6.1, with our own scripts for the search, the relaxations and the size correction", "known_error": "As it's run here, against 9 measured levels of interstitials (all in Si or Ge), this method was 0.13 eV off on average, or 12% of the gap (28% at worst), where guessing mid-gap is 26% off. Any that it didn't find in the gap (2) count as at its edge. That missed our pass mark, since it lacked over a fifth of the levels. It gave no value for 1 more. For impurities of all sorts it missed our pass mark in Ge, since it lacked over a fifth of the levels and it often mistook the change from one guest to another: 30 levels were 24% of the gap off on average, and mostly too high. The tests of the method as it's run here weren't blind: the calculation, and our rules for which values count, were refined after results on those cases had been seen, though nothing was fitted to them."}, "values": {"host_band_gap_eV": 0.36, "stable_charges": null, "transition_levels": [{"charges": "+2/+1", "above_valence_band_eV": null, "below_conduction_band_eV": null}, {"charges": "+1/0", "above_valence_band_eV": null, "below_conduction_band_eV": null}]}}, "DD-RSH-CAM": {"method": {"name": "DD-RSH-CAM supercell at one k-point, with the atoms relaxed from where r²SCAN+rVV10 left them after a search in PBEsol, and corrected for its size, with r²SCAN+rVV10's changes of energy in a larger supercell of 128 atoms at four k-points", "program": "Our DFT code, after the semilocal runs in VASP 6.6.1, with our own scripts for the search, the relaxations and the size correction", "known_error": "As it's run here, against 9 measured levels of interstitials (all in Si or Ge), this method was 0.23 eV off on average, or 20% of the gap (54% at worst), and mostly too high, where guessing mid-gap is 26% off. Any that it didn't find in the gap (2) count as at its edge. That missed our pass mark, since it lacked over a fifth of the levels. It gave no value for 1 more. For impurities of all sorts it missed our pass mark in Ge, since it lacked over a fifth of the levels and it often mistook the change from one guest to another: 30 levels were 23% of the gap off on average, and mostly too high. The tests of the method as it's run here weren't blind: the calculation, and our rules for which values count, were refined after results on those cases had been seen, though nothing was fitted to them."}, "values": {"host_band_gap_eV": 0.44, "stable_charges": null, "transition_levels": [{"charges": "+2/+1", "above_valence_band_eV": null, "below_conduction_band_eV": null}, {"charges": "+1/0", "above_valence_band_eV": null, "below_conduction_band_eV": null}]}}}, "agreement": "This defect has settled charges or levels only in r²SCAN+rVV10, so no other functional confirms them.", "formation_energy_from_the_elements_in_mid_gap": {"about": "The guest comes from its element at 0 K, and any atom that it replaces returns to its own, so no compound limits their chemical potentials. The Fermi level is in the middle of HSE06's gap, and each method has its own lowest charge there. The elements have r²SCAN's structures and magnetic orders in each method, but for weak moments and moves worth under 0.05 eV, and any change that r²SCAN found in a larger supercell is added in each. Unless it's noted otherwise, the r²SCAN and rev-vdW-DF2 values are VASP's, shifted by our DFT code's difference from it on single points in r²SCAN. The HSE06 value comes from the same code and supercells as its levels, with no dispersion forces. The rev-vdW-DF2 value comes from single points in VASP on r²SCAN's structures and spins, at each charge within 0.5 eV of the lowest in r²SCAN. HSE06's and rev-vdW-DF2's formation energies haven't been checked against measurements.", "r²SCAN+rVV10": {"program": "VASP, shifted towards our DFT code", "charge": 2, "energy_eV": 0.56}, "HSE06": {"no_value": "It isn't settled in this method."}, "rev-vdW-DF2": {"program": "VASP, shifted towards our DFT code", "charge": 2, "energy_eV": 1.18}, "agreement": {"on_the_sign": "they agree", "spread_eV": 0.62, "spread_as_percent_of_the_mean_size": 71}}, "explaining_quantities": {"about": "These are for the first supercell, and the charges that came out stable, except those whose energy is only an estimate. Each functional relaxes from the last one's structure, and stops once it's predicted to gain under 8 meV more (16 in r²SCAN, after its first step), so distances may be a few hundredths of an Å off its own minimum, or still the last one's. One k-point can split bonds that should be equal, by as much as 6% for a soft centre in a narrow gap, and so a splitting of that size doesn't show a real distortion. A guest's move off its site may be false too. Orbitals are Kohn–Sham ones at the supercell's one k-point, which misses the band edges, and count from that functional's own valence-band top with no correction for the cell's charge, so they aren't transition levels. The nearest atoms needn't all be bonded.", "host_band_edges_on_r²SCAN+rVV10's_structure_with_the_mean_potentials_aligned": {"r²SCAN+rVV10": {"valence_band_top_eV": 0.0, "conduction_band_bottom_eV": 0.11}, "HSE06": {"valence_band_top_eV": -0.2, "conduction_band_bottom_eV": 0.16}}, "host_static_permittivity_in_HSE06_principal_values": [16.0, 16.0, 16.0], "r²SCAN+rVV10": {"moments_and_shares": "within VASP's atomic spheres", "by_charge": {"+2": {"nearest_atoms_Å": {"Sb": [2.82, 2.82, 2.86, 2.86], "In": [3.27, 3.33, 3.34, 3.34, 3.34, 3.45]}, "largest_move_of_a_host_atom_Å": 0.14, "the_cell's_moment_μB": 5, "moment_on_the_guest_μB": 4.26, "highest_filled_orbital": {"eV": -0.13, "percent_on_the_guest": 2}, "lowest_empty_orbital": {"eV": 0.81, "percent_on_the_guest": 18}}}}, "HSE06": {"moments_and_shares": "Hirshfeld's and Voronoi's, in our DFT code", "by_charge": {"+2": {"is_settled": false, "no_atom_moved_in_this_functional": true, "nearest_atoms_Å": {"Sb": [2.82, 2.82, 2.86, 2.86], "In": [3.27, 3.33, 3.34, 3.34, 3.34, 3.45]}, "largest_move_of_a_host_atom_Å": 0.14, "the_cell's_moment_μB": 5, "moment_on_the_guest_μB": 4.49, "highest_filled_orbital": {"eV": -0.2, "percent_on_the_guest": 1}, "lowest_empty_orbital": {"eV": 1.14, "percent_on_the_guest": 17}}}}, "DD-RSH-CAM": {"moments_and_shares": "Hirshfeld's and Voronoi's, in our DFT code", "by_charge": {"+2": {"is_settled": false, "nearest_atoms_Å": {"Sb": [2.85, 2.85, 2.89, 2.89], "In": [3.29, 3.34, 3.34, 3.35, 3.35, 3.43]}, "largest_move_of_a_host_atom_Å": 0.15, "the_cell's_moment_μB": 5, "moment_on_the_guest_μB": 4.68, "highest_filled_orbital": {"eV": -0.19, "percent_on_the_guest": 1}, "lowest_empty_orbital": {"eV": 1.11, "percent_on_the_guest": 18}}}}}, "structure": {"host": {"relaxed_in": "r²SCAN+rVV10", "relaxed_by": "our DFT code", "cell": {"a": 6.521}, "sites": [["In", "4a", 0, 0, 0], ["Sb", "4c", 0.25, 0.25, 0.25]], "starting_structure": "a measured one from the Crystallography Open Database"}, "defect_in_r²SCAN+rVV10": {"supercell_vectors_Å": [[9.781, 0.0, -9.781], [0.0, 9.781, -9.781], [9.781, 9.781, 0.0]], "the_16_nearest_atoms_from_the_guest_by_charge_Å": {"+2": [["Sb", 1.65, 1.57, -1.65], ["Sb", -1.66, 1.57, 1.64], ["Sb", 1.61, -1.72, 1.61], ["Sb", -1.62, -1.71, -1.62], ["In", 0.0, 3.27, 0.0], ["In", -0.01, -0.07, 3.33], ["In", 3.34, -0.07, -0.01], ["In", -3.34, -0.07, 0.0], ["In", 0.01, -0.07, -3.34], ["In", 0.0, -3.45, 0.0], ["Sb", 1.65, 4.82, 1.65], ["Sb", -1.66, 4.82, -1.65], ["Sb", 1.64, 1.57, 4.89], ["Sb", 4.89, 1.57, 1.65], ["Sb", -1.65, 1.57, -4.9], ["Sb", -4.9, 1.57, -1.65]]}}}, "notes": {"on all the methods": ["Charges from +3 to +1 were calculated, in a supercell of 54 atoms whose images lie 13.8 Å apart. There, at one mean-value k-point, away from Γ, VASP relaxed 74 defect structures with PBEsol, and then, with r²SCAN+rVV10, the best at each charge that the defect held. A relaxation stops, often at its first step in the second functional, once it is predicted to gain under 4 meV more in the first or 8 meV in the second (16 after its first step), and that gain is counted. One that runs out of steps may have up to 50 meV left. The size correction (after Kumagai and Oba) uses a static permittivity of 16.0, from our DFT code's perturbation theory with HSE06. That permittivity may not be converged. Of the structures in PBEsol, 48 began from random places, at charges of +2 and +1, and four of these came to no usable end. An earlier best structure at each such charge was also relaxed further in PBEsol, towards a tolerance of 0.2 meV. Where PBEsol left other forms near the best there, the lowest few were relaxed in r²SCAN+rVV10 too. Last, two in PBEsol began from the best structure of a nearby charge. That stage found no clearly lower state that is counted.", "Only its likeliest places and some random ones were calculated, so a lower one may have been missed.", "A guest that takes a host atom's site, and leaves that atom between the others, can count as this defect too, but the search often misses such forms. The values aren't compared with those of the two as separate defects, which may cost less.", "Only the nearest neighbours are listed, so longer bonds may be left out.", "Every value leaves out spin–orbit coupling.", "The host was relaxed with its symmetry kept. On a coarser k-mesh that both codes took, VASP's gap with the supercell's PAW files differs from our DFT code's in HSE06 by +0.021 eV (+5.8%), and in DD-RSH-CAM by +0.098 eV (+22.5%). The conduction-band bottom is set by our DFT code's gap, so depths below it from VASP's cells would change by as much against VASP's own.", "DD-RSH-CAM's share of exact exchange comes from the electronic permittivity in HSE06, since r²SCAN nearly closes the gap, and wasn't made self-consistent. Fitted to the screening in the random-phase approximation on r²SCAN's bands, its inverse range is 1.12 Å⁻¹.", "Spin–orbit coupling closes the host's gap in r²SCAN, or nearly does, and may invert its bands, so that gap's change may understate how far the edges move.", "The search can still miss a lower structure. In 91 settled defects of a random sample, twelve further random starting structures at each charge that they held lowered the least energy at some Fermi level by over 0.1 eV in 11, in r²SCAN's first supercell. The median of those falls was 0.4 eV (17% of the gap), and the largest 1.9 eV. Counting unstable charges too, 27 of 424 states fell by over 0.1 eV. This record's search had one more round than was tested there, and how often that still misses a structure wasn't measured.", "To scale any error here, 0.1 eV is 28% of this crystal's gap in HSE06. The tests and other runs of ours that the methods' notes cite mostly used earlier builds of the programs."], "on r²SCAN+rVV10": ["Aligned by the mean electrostatic potential, HSE06's valence-band top lies 0.20 eV below r²SCAN+rVV10's, and its conduction-band bottom 0.05 eV above r²SCAN+rVV10's, whose gap is 0.11 eV with the supercell's settings. Spin–orbit coupling is left out, and may narrow that gap by up to a few tenths of an eV. Unless it is said below, a deep level stays put while those edges move, so its depth changes by that edge's shift.", "With r²SCAN+rVV10, VASP also relaxed the states that are stable or nearly so in a larger supercell, of 128 atoms whose images lie 18.4 Å apart, and corrected them likewise. That changed their energies by −0.02 eV at +2. In that cell they and the perfect crystal were last relaxed with four k-points in place of one, which by itself changed their energies by up to 0.01 eV. The results include those changes, while the structures are the first cell's. Any other charge takes the change of the nearest one that was repeated. Counting from the valence-band top, the first cell alone gave (+2/+1) not settled; (+1/0) not settled.", "The level (+2/+1) isn't given: a further electron may well be held like the one before it, but this method can't show how deeply. It isn't known whether the defect can turn negative.", "At a charge of +2, with five unpaired electrons and 95% of the atoms' spin on one Mn, it has 4 Sb at 2.82 to 2.86 Å and 5 In at 3.27 to 3.34 Å.", "From its element at 0 K, whatever else that would form, it costs 0.21 eV less.", "Where Mn has a partly filled d or f shell, its levels are less sure, since r²SCAN misplaces such a shell.", "These further numbers aren't settled. By r²SCAN+rVV10's own states, at +3, +2 and +1, (+2/+1) lies 0.44 eV inside the conduction band.", "Whether a charge more negative than +1 is stable isn't known, since that turns on an energy that this method can't give.", "These numbers aren't settled, and are only for information. With the Fermi level at the valence-band top, the formation energy came out at 0.76 eV or less at a charge of +1 and 1.12 eV or less at 0. A bound isn't a run's energy, but that of the next charge with a weakly bound carrier added.", "No formation energy is given at a charge of +3, where the spin that lay lowest in PBEsol had some of its charge in a band, so that the one that was kept may be an excited state.", "The chemical potentials rest on energies at 0 K in r²SCAN+rVV10, by our DFT code, of the elements, the host and any competing phases, each relaxed within its symmetry and searched for lower magnetic states in small cells. Those phases were picked from lists of known and predicted crystals by earlier calculations and learned potentials' estimates, so one may have been missed. Unmeasured cells that seem to be only the host with a little of the guest weren't counted.", "The potentials depend on a compound of which our lists have no measured structure. If it isn't really so stable, the defect would usually cost less."], "on HSE06": ["Our DFT code then relaxed the perfect cell and four of the defect's structures in HSE06, on the same lattice but without dispersion forces. The perfect cell's atoms hardly moved. The valence-band top is the perfect cell's highest level, moved by HSE06's step from its k-point to the true top, and the gap of 0.4 eV is HSE06's by our DFT code. Spin–orbit coupling is left out, and may narrow that gap by up to a few tenths of an eV.", "At each structure's end our DFT code searched for a lower electronic state, with the net spin free. The atoms were held in that search, so it can miss a state that is lower only once they have moved. At a charge of +3 it found a state 4.00 eV lower, with a net moment of 4.0 μB, which isn't counted, since a carrier is in a band or a wide orbital there, which gains too much by exchange with itself in so small a cell. At a charge of +1 it found a state 0.11 eV lower, with a net moment of 6.0 μB, which isn't counted, since a carrier is in a band or a wide orbital there, which gains too much by exchange with itself in so small a cell.", "With r²SCAN+rVV10, VASP also relaxed the states that are stable or nearly so in a larger supercell, of 128 atoms whose images lie 18.4 Å apart, and corrected them likewise. That changed their energies by −0.02 eV at +2. In that cell they and the perfect crystal were last relaxed with four k-points in place of one, which by itself changed their energies by up to 0.01 eV. HSE06 wasn't run in that cell, and its energies at those charges are given the same changes. Any other charge takes the change of the nearest one that was repeated.", "As the Fermi level rises through the gap, the defect's charge seems to go from +2 to +1, then 0. (+2/+1) isn't settled: at a charge of +1, a further electron may well be held like the one before it, but this method can't show by how much. (+1/0) isn't settled: at a charge of +1, a further electron may well be held like the one before it, but this method can't show by how much. It isn't known whether the defect can turn negative.", "Counting from the valence-band top, the study from r²SCAN+rVV10's energies, in the same gap, has (+2/+1) not settled; (+1/0) not settled. Not all of that study's levels are settled.", "At a charge of +2, with five unpaired electrons and 90% of the atoms' spin on one Mn, it has 4 Sb at 2.82 to 2.86 Å and 5 In at 3.27 to 3.34 Å.", "The defect's own relaxation in HSE06 gained 0.18 eV at +3, 0.00 eV at +2 and 0.01 eV at +1.", "Where Mn has a partly filled d or f shell, its levels are less sure, since its starting structures and spins come from semilocal functionals, and a hybrid too can misplace such a shell.", "These further numbers aren't settled. By HSE06's own states, at +3, +2 and +1, (+2/+1) lies 0.59 eV inside the conduction band."], "on DD-RSH-CAM": ["Our DFT code then relaxed the perfect cell and four of the defect's structures in DD-RSH-CAM, on the same lattice but without dispersion forces. The perfect cell's atoms hardly moved. The valence-band top is the perfect cell's highest level, moved by DD-RSH-CAM's step from its k-point to the true top, and the gap of 0.4 eV is DD-RSH-CAM's by our DFT code. Spin–orbit coupling is left out, and may narrow that gap by up to a few tenths of an eV. DD-RSH-CAM's share of exact exchange falls from 100% at short range to 7% at long range, which is the inverse of the crystal's electronic permittivity, and is half way between at 0.4 Å.", "At each structure's end our DFT code searched for a lower electronic state, with the net spin free. The atoms were held in that search, so it can miss a state that is lower only once they have moved. At a charge of +3 it found a state 5.40 eV lower, with a net moment of 4.0 μB, which isn't counted, since a carrier is in a band or a wide orbital there, which gains too much by exchange with itself in so small a cell. At a charge of +1 the state that counts is that search's, with six unpaired electrons, and lies 0.26 eV below the state with four unpaired electrons from which the search began, which is part of its gain on relaxing.", "With r²SCAN+rVV10, VASP also relaxed the states that are stable or nearly so in a larger supercell, of 128 atoms whose images lie 18.4 Å apart, and corrected them likewise. That changed their energies by −0.02 eV at +2. In that cell they and the perfect crystal were last relaxed with four k-points in place of one, which by itself changed their energies by up to 0.01 eV. DD-RSH-CAM wasn't run in that cell, and its energies at those charges are given the same changes. Any other charge takes the change of the nearest one that was repeated.", "As the Fermi level rises through the gap, the defect's charge seems to go from +2 to +1, then 0. (+2/+1) isn't settled: at a charge of +1, a further electron may well be held like the one before it, but this method can't show by how much. (+1/0) isn't settled: at a charge of +1, a further electron may well be held like the one before it, but this method can't show by how much. It isn't known whether the defect can turn negative.", "Counting from the valence-band top, the study from r²SCAN+rVV10's energies, in HSE06's gap of 0.4 eV, has (+2/+1) not settled; (+1/0) not settled. Not all of that study's levels are settled.", "At a charge of +2, with five unpaired electrons and 94% of the atoms' spin on one Mn, it has 4 Sb at 2.85 to 2.89 Å and 6 In at 3.29 to 3.43 Å.", "The defect's own relaxation in DD-RSH-CAM gained 0.62 eV at +3, 0.02 eV at +2 and 0.38 eV at +1.", "Where Mn has a partly filled d or f shell, its levels are less sure, since its starting structures and spins come from semilocal functionals, and a hybrid too can misplace such a shell.", "These further numbers aren't settled. By DD-RSH-CAM's own states, at +3, +2 and +1, (+2/+1) lies 0.30 eV inside the conduction band. The energy of so spread an electron depends on the cell. At its one k-point, the perfect crystal's lowest empty level lies 1.13 eV above the conduction-band bottom, and the electron gains up to 0.11 eV by exchange with itself."]}, "run_times": ["HSE06 single point, with a search for lower states, in our DFT code (54 atoms): 302 s on 8 vCPUs (AMD EPYC).", "HSE06 relaxation, with a search for lower states, in our DFT code, 5 runs (54 to 55 atoms): 134 to 1,530 s each on 8 vCPUs (AMD EPYC, Intel Xeon).", "HSE06 band edges of the host in our DFT code (2 atoms): 6 s on 16 vCPUs (AMD EPYC).", "DD-RSH-CAM single point, with a search for lower states, in our DFT code (54 atoms): 335 s on 8 vCPUs (AMD EPYC).", "DD-RSH-CAM relaxation, with a search for lower states, in our DFT code, 6 runs (54 to 55 atoms): 185 to 4,559 s each on 8 vCPUs (AMD EPYC, Intel Xeon).", "DD-RSH-CAM band edges of the host in our DFT code (2 atoms): 7 s on 16 vCPUs (AMD EPYC).", "HSE06 single point of a reference in our DFT code (29 atoms): 716 s on 8 vCPUs (AMD EPYC).", "r²SCAN+rVV10 single point, with a search for lower states, in our DFT code, 2 runs (54 to 55 atoms): 110 s each on 8 vCPUs (AMD EPYC).", "r²SCAN+rVV10 single point of a reference in our DFT code (29 atoms): 79 s on 8 vCPUs (AMD EPYC)."]}